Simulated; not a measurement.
{"formula": "K2Sr2TeO6", "space_group": "C2/m", "property": "effective masses", "method": {"name": "r²SCAN without spin–orbit coupling or phonons, as the bare bands' conductivity masses, averaged over each edge's carriers at 300 K", "program": "The DFT code and BoltzTraP2 26.3.1", "known_error": "We have no test on bands as narrow as its holes', whose masses depend strongly on the functional, and whose real carriers often hop as small polarons, while in our tests the electrons' masses of 12 semiconductors were 8% off HSE06's."}, "notes": ["A carrier's mass is the harmonic mean over directions.", "The distance to the next band is the least at one k-point, among the states within 0.1 eV of the edge.", "Coordinates of k are in the reciprocal axes of the conventional cell.", "The remaining notes are on the crystal's structure and ground state.", "The gap in r²SCAN is typically 20 to 30% too narrow, by our tests."], "values": {"electron_mass_mₑ": 0.53, "electron_masses_by_direction_mₑ": {"at 11° from [101]": 0.49, "along b": 0.52, "at 8° from [10−1]": 0.58}, "electron_density_of_states_mass_mₑ": 0.52, "effective_density_of_conduction_states_at_300_K_per_cm3": 9.3e+18, "conduction_bottom_at": "Γ", "distance_to_the_next_conduction_band_eV": 2.96, "hole_mass_mₑ": 5.8, "hole_masses_by_direction_mₑ": {"along b": 3.6, "at 5° from a": 5.8, "at 5° from the normal to the ab plane": 14}, "hole_density_of_states_mass_mₑ": 6.1, "effective_density_of_valence_states_at_300_K_per_cm3": 3.8e+20, "valence_top_at": "zone-boundary point k = (0, 1, 0)", "distance_to_the_next_valence_band_eV": 0.12}, "structure": {"cell": {"a": 6.191, "b": 10.332, "c": 6.528, "beta": 106.25}, "sites": [["K", "4g", 0, 0.1625, 0], ["Sr", "4h", 0, 0.3378, 0.5], ["Te", "2c", 0, 0, 0.5], ["O", "4i", 0.2038, 0, 0.3191], ["O", "8j", 0.1842, 0.1369, 0.6732]], "relaxed_in": "r²SCAN", "starting_structure": "a calculated one from the Alexandria database"}, "ground_state": {"method": "r²SCAN", "program": "dft", "energy_above_hull_meV_per_atom": 43, "magnetic_order": "none"}, "run_times": {"this_property": ["r²SCAN single point with band energies (11 atoms, 48 k-points, bands at 84 k-points): 22 s on 4 vCPUs (Intel Xeon).", "r²SCAN single point with band energies, 4 runs (11 atoms, 48 k-points): from 10 s (bands at 155 k-points) to 14 s (bands at 320 k-points) on 16 vCPUs (Intel Xeon), summing to 49 s.", "BoltzTraP2, band interpolation and Boltzmann transport (11 atoms, 4 bands, 504 irreducible k-points): 7 s on 4 vCPUs (AMD EPYC).", "Together these used 15 vCPU-minutes."]}}